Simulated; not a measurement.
{"material": "Ba₀.₅Ca₀.₅Zr₀.₇₅Hf₀.₂₅O₃/KNbO₃ on KTaO₃(001)", "family": "junctions of perovskite oxides", "design": {"substrate": "KTaO3", "face": "001", "first": "Ba0.5Ca0.5Zr0.75Hf0.25O3", "second": "KNbO3"}, "junction": "Ba₀.₅Ca₀.₅Zr₀.₇₅Hf₀.₂₅O₃/KNbO₃ on KTaO₃(001)", "structure": "perovskite", "substrate": "KTaO₃", "face": "(001)", "method": {"program": "dft", "version": "0.2.0 for most permittivities and relaxations of superlattices", "settings": "PAW at 520 eV. Each layer is relaxed in r²SCAN as a strained bulk crystal. Its band edges are those of a dielectric-dependent hybrid, which is PBE0 with its share of exact exchange set once to the inverse of the layer's electronic permittivity in r²SCAN. r²SCAN adds the shifts from a finer k-mesh and from spin–orbit coupling. The potentials at the atoms of an r²SCAN superlattice line up the two layers, whose middles are held while the interfaces relax, and the barriers are the mean of its two interfaces'."}, "check_against_measurements": {"summary": "The barrier for holes was compared with five measured junctions (Schafranek et al., 2011; Treske et al., 2015; Baniecki et al., 2017; Kim et al., 2019; Hoffmann et al., 2026), which are too few for a verdict. Two of the five are photoemission values that their authors think 0.3 and 0.4 eV too small, and two more junctions were left out since laboratories disagree. Its mean error was 0.58 eV in a value, more than the measured values' mean size of 0.34 eV, and 0.43 eV in a change between two junctions, which beats predicting no change (0.73 eV) only through one of the five. Two barriers calculated as 1.1 eV were measured as 0.16 and 0.30 eV, and one calculated as −0.54 eV as 0.15 eV. HSE06, which hadn't been chosen beforehand, did better on the same five, with 0.37 eV in a value and 0.16 eV in a change. The barrier for electrons did worse than predicting no change, with a mean error of 1.2 eV on six junctions, whose values were derived from valence offsets and gaps, or from tunnelling fits that their authors call underestimates (Kim et al., 2017 and 2019; Cho et al., 2021). Alloys and the gaps are unchecked.", "properties": {"barrier for holes": {"bar": "missed, with too few cases, an error in a change of 0.43 eV, against a bar of 0.35 and 0.73 for predicting no change, and an error in a value of 0.58 eV, against a bar of 0.17", "least_change_taken_as_resolved": "0.75 eV"}}, "failed": {"barrier for electrons": "an error in a change of 0.83 eV, against a bar of 0.13 and 0.27 for predicting no change"}}, "warnings": "An alloy is one small ordered cell, the interfaces are undoped, and the atoms don't vibrate. Whether a layer could be grown, or would relax its strain, separate or take another structure, is untested. Each bulk layer keeps a centre of inversion, so a ferroelectric is calculated unpolarised. The superlattice's free planes can polarise. In five junctions with a titanate, barring their moves in the plane changed the r²SCAN line-up by up to 0.05 eV. Relaxed in the DFT code's r²SCAN, eleven alloys' lattice constants lay from 0.1% below to 0.8% above the interpolated ones, so an alloy's strains can be out by that much. Two B cations in equal amounts are in rock-salt order, whose gap may be far from a random alloy's. The layers share an AO plane at one interface and a BO₂ plane at the other, and the barriers are the mean of the two. Those planes leave no charge even where the cations' valences differ, so any electron gas is left out.", "definitions": "The barrier for electrons is the second layer's conduction edge less the first's, and that for holes is the first's valence edge less the second's. Of the four methods, the last is the result, and the only one that the check against measurements speaks of. The substrate only sets the lattice in the plane. Strain is positive under tension, against a lattice that in an alloy is interpolated linearly between calculated ones.", "barriers_from_the_first_layer_into_the_second_eV": {"r²SCAN": {"electrons": -2.049, "holes": -0.018}, "HSE06": {"electrons": -2.146, "holes": -0.058}, "dielectric-dependent hybrid": {"electrons": -2.275, "holes": -0.365}, "that hybrid with spin–orbit coupling": {"electrons": -2.31, "holes": -0.349}}, "calculated_alignment": "straddling (type I)", "layers": [{"material": "Ba₀.₅Ca₀.₅Zr₀.₇₅Hf₀.₂₅O₃", "is_an_ordered_model_of_an_alloy": true, "strains_along_the_cell_vectors_in_the_plane_percent": [-2.71, -2.71], "principal_strains_in_the_plane_percent": [-2.71, -2.71], "strain_along_the_growth_percent": 2.93, "mean_bonds_A": {"Zr–O": 2.092, "Hf–O": 2.078}, "mean_B_O_B_angles_degrees": {"in the plane": 152.1, "across the plane": 158.6}, "electronic_permittivity_r2scan": 4.37, "share_of_exact_exchange": 0.229, "orbitals_of_the_edges_r2scan": {"valence": {"O 2p": 0.972, "Ba 5p": 0.021}, "conduction": {"O 2p": 0.039, "Zr 4d": 0.784, "Hf 5d": 0.176}}, "gap_eV": {"r²SCAN": 4.019, "HSE06": 5.037, "dielectric-dependent hybrid": 5.587, "that hybrid with spin–orbit coupling": 5.561}, "structure_before_relaxing_A": {"symbols": ["O", "O", "O", "O", "O", "O", "O", "O", "O", "O", "O", "O", "Zr", "Zr", "Zr", "Hf", "Ba", "Ca", "Ba", "Ca"], "cell": [[5.643, 0.0, 0.0], [0.0, 5.643, 0.0], [0.0, 0.0, 8.339182]], "positions": [[1.269675, 1.551825, -0.208465], [4.091175, 1.269675, 0.208465], [1.551825, 4.373325, -0.208465], [4.373325, 4.091175, 0.208465], [0.282169, 0.0, 2.084796], [2.539331, 2.8215, 2.084796], [1.269675, 1.551825, 4.378057], [4.091175, 1.269675, 3.961126], [1.551825, 4.373325, 4.378057], [4.373325, 4.091175, 3.961126], [-0.282169, 0.0, 6.254387], [3.103669, 2.8215, 6.254387], [0.0, 0.0, 0.0], [2.8215, 2.8215, 0.0], [0.0, 0.0, 4.169591], [2.8215, 2.8215, 4.169591], [2.8215, 0.0, 2.084796], [0.0, 2.8215, 2.084796], [2.8215, 0.0, 6.254387], [0.0, 2.8215, 6.254387]]}, "structure_after_relaxing_A": {"symbols": ["O", "O", "O", "O", "O", "O", "O", "O", "O", "O", "O", "O", "Zr", "Zr", "Zr", "Hf", "Ba", "Ca", "Ba", "Ca"], "cell": [[5.643, 0.0, 0.0], [0.0, 5.643, 0.0], [-0.00551, 0.005296, 8.443622]], "positions": [[1.087436, 1.73494, 8.023923], [3.947734, 1.127314, -0.002859], [1.689755, 4.520982, 8.446481], [4.550054, 3.913356, 0.419699], [0.162956, 0.367217, 2.111393], [2.46083, 2.658344, 2.123548], [1.107892, 1.725301, 4.625984], [3.959809, 1.151418, 4.223578], [1.677681, 4.496878, 4.220044], [4.529598, 3.922995, 3.817638], [5.474533, -0.361921, 6.332228], [3.17666, 2.989952, 6.320074], [0.0, -0.0, 0.0], [2.8215, 2.8215, 0.0], [-0.002755, 0.002648, 4.221811], [2.818745, 2.824148, 4.221811], [2.901339, -0.078667, 2.115985], [0.084752, 2.739205, 2.128118], [2.736151, 0.083963, 6.327636], [-0.090262, 2.909091, 6.315504]]}}, {"material": "KNbO₃", "is_an_ordered_model_of_an_alloy": false, "strains_along_the_cell_vectors_in_the_plane_percent": [-0.16, -0.16], "principal_strains_in_the_plane_percent": [-0.16, -0.16], "strain_along_the_growth_percent": 0.06, "mean_bonds_A": {"Nb–O": 1.996}, "mean_B_O_B_angles_degrees": {"in the plane": 180.0, "across the plane": 180.0}, "electronic_permittivity_r2scan": 5.73, "share_of_exact_exchange": 0.175, "orbitals_of_the_edges_r2scan": {"valence": {"O 2p": 1.0}, "conduction": {"Nb 4d": 1.0}}, "gap_eV": {"r²SCAN": 1.952, "HSE06": 2.834, "dielectric-dependent hybrid": 2.947, "that hybrid with spin–orbit coupling": 2.902}, "structure_before_relaxing_A": {"symbols": ["O", "O", "O", "O", "O", "O", "O", "O", "O", "O", "O", "O", "Nb", "Nb", "Nb", "Nb", "K", "K", "K", "K"], "cell": [[5.643, 0.0, 0.0], [0.0, 5.643, 0.0], [0.0, 0.0, 7.999645]], "positions": [[1.269675, 1.551825, -0.20002], [4.091175, 1.269675, 0.20002], [1.551825, 4.373325, -0.20002], [4.373325, 4.091175, 0.20002], [0.28211, 0.0, 1.999911], [2.53939, 2.8215, 1.999911], [1.269675, 1.551825, 4.199842], [4.091175, 1.269675, 3.799803], [1.551825, 4.373325, 4.199842], [4.373325, 4.091175, 3.799803], [-0.28211, 0.0, 5.999734], [3.10361, 2.8215, 5.999734], [0.0, 0.0, 0.0], [2.8215, 2.8215, 0.0], [0.0, 0.0, 3.999823], [2.8215, 2.8215, 3.999823], [2.8215, 0.0, 1.999911], [0.0, 2.8215, 1.999911], [2.8215, 0.0, 5.999734], [0.0, 2.8215, 5.999734]]}, "structure_after_relaxing_A": {"symbols": ["O", "O", "O", "O", "O", "O", "O", "O", "O", "O", "O", "O", "Nb", "Nb", "Nb", "Nb", "K", "K", "K", "K"], "cell": [[5.643, 0.0, 0.0], [0.0, 5.643, 0.0], [0.0, 0.0, 7.997081]], "positions": [[1.410723, 1.410778, 7.997016], [4.232223, 1.410722, 6.5e-05], [1.410777, 4.232278, 7.997016], [4.232277, 4.232222, 6.5e-05], [0.000109, 3e-06, 1.99927], [2.821391, 2.821503, 1.99927], [1.410723, 1.410778, 3.998606], [4.232223, 1.410722, 3.998476], [1.410777, 4.232278, 3.998606], [4.232277, 4.232222, 3.998476], [5.642891, -3e-06, 5.997811], [2.821609, 2.821497, 5.997811], [0.0, 0.0, 0.0], [2.8215, 2.8215, 0.0], [0.0, 0.0, 3.998541], [2.8215, 2.8215, 3.998541], [2.821574, 6e-06, 1.99927], [-7.4e-05, 2.821506, 1.99927], [2.821426, -6e-06, 5.997811], [7.4e-05, 2.821494, 5.997811]]}}], "superlattice": {"thicknesses_A": {"Ba₀.₅Ca₀.₅Zr₀.₇₅Hf₀.₂₅O₃": 23.2, "KNbO₃": 26.0}, "atoms_held": [1, 3, 6, 8, 11, 14, 17, 20, 23, 26, 29, 31, 34, 36, 39, 42, 45, 48, 51, 53, 56, 59, 63, 66, 70, 73, 76, 79, 82, 85, 89, 92, 95, 98, 102, 105, 108, 111, 115, 118], "structure_before_relaxing_A": {"symbols": ["O", "O", "O", "O", "O", "O", "O", "O", "O", "O", "O", "O", "O", "O", "O", "O", "O", "O", "O", "O", "O", "O", "O", "O", "O", "O", "O", "O", "O", "O", "O", "O", "O", "Zr", "Zr", "Zr", "Zr", "Zr", "Zr", "Zr", "Zr", "Hf", "Hf", "Hf", "Ba", "Ba", "Ba", "Ca", "Ca", "Ca", "Ba", "Ba", "Ca", "Ca", "Ca", "O", "O", "O", "O", "O", "O", "O", "O", "O", "O", "O", "O", "O", "O", "O", "O", "O", "O", "O", "O", "O", "O", "O", "O", "O", "O", "O", "O", "O", "O", "O", "O", "O", "O", "O", "O", "O", "O", "O", "Nb", "Nb", "Nb", "Nb", "Nb", "Nb", "Nb", "Nb", "Nb", "Nb", "Nb", "Nb", "Nb", "K", "K", "K", "K", "K", "K", "K", "K", "K", "K", "K", "K", "K"], "cell": [[5.643, 0.0, 0.0], [0.0, 5.643, 0.0], [-0.015153, 0.014564, 49.210474]], "positions": [[1.077794, 1.744208, 48.790775], [1.087436, 1.73494, 8.023923], [1.081926, 1.740236, 16.467545], [3.942224, 1.13261, 8.440763], [3.936714, 1.137906, 16.884385], [1.695265, 4.515686, 0.002859], [1.689755, 4.520982, 8.446481], [1.684245, 4.526278, 16.890103], [4.544544, 3.918652, 8.863321], [4.539034, 3.923948, 17.306943], [0.162956, 0.367217, 2.111393], [0.157446, 0.372513, 10.555015], [0.151936, 0.377809, 18.998637], [2.46083, 2.658344, 2.123548], [2.45532, 2.66364, 10.56717], [2.44981, 2.668936, 19.010792], [1.107892, 1.725301, 4.625984], [1.102382, 1.730597, 13.069606], [1.096872, 1.735893, 21.513228], [3.959809, 1.151418, 4.223578], [3.954299, 1.156714, 12.6672], [3.948789, 1.16201, 21.110822], [1.677681, 4.496878, 4.220044], [1.672171, 4.502174, 12.663666], [1.666661, 4.50747, 21.107288], [4.529598, 3.922995, 3.817638], [4.524088, 3.928291, 12.26126], [4.518578, 3.933587, 20.704882], [5.474533, 5.281079, 6.332228], [5.469023, 5.286375, 14.77585], [3.17666, 2.989952, 6.320074], [3.17115, 2.995248, 14.763696], [3.16564, 3.000544, 23.207318], [0.0, -0.0, 0.0], [5.63749, 0.005296, 8.443622], [5.63198, 0.010592, 16.887244], [2.81599, 2.826796, 8.443622], [2.81048, 2.832092, 16.887244], [5.640245, 0.002648, 4.221811], [5.634735, 0.007944, 12.665433], [5.629225, 0.01324, 21.109055], [2.818745, 2.824148, 4.221811], [2.813235, 2.829444, 12.665433], [2.807725, 2.83474, 21.109055], [2.901339, 5.564333, 2.115985], [2.895829, 5.569629, 10.559607], [2.890319, 5.574925, 19.003229], [0.084752, 2.739205, 2.128118], [0.079242, 2.744501, 10.57174], [0.073732, 2.749797, 19.015362], [2.736151, 0.083963, 6.327636], [2.730641, 0.089259, 14.771258], [5.552738, 2.909091, 6.315504], [5.547228, 2.914387, 14.759126], [5.541718, 2.919683, 23.202748], [1.39557, 1.425342, 25.219166], [1.39557, 1.425342, 33.216247], [1.39557, 1.425342, 41.213328], [4.21707, 1.425286, 25.219296], [4.21707, 1.425286, 33.216377], [4.217071, 1.425286, 41.213458], [4.232223, 1.410722, 6.5e-05], [1.395624, 4.246842, 25.219166], [1.395624, 4.246842, 33.216247], [1.395624, 4.246842, 41.213328], [4.217124, 4.246786, 25.219296], [4.217124, 4.246786, 33.216377], [4.217125, 4.246786, 41.213458], [4.232277, 4.232222, 6.5e-05], [5.627956, 0.014567, 27.218501], [5.627956, 0.014567, 35.215582], [5.627956, 0.014567, 43.212663], [2.806239, 2.836067, 27.218501], [2.806238, 2.836067, 35.215582], [2.806238, 2.836067, 43.212663], [1.395571, 1.425342, 29.217837], [1.39557, 1.425342, 37.214918], [1.39557, 1.425342, 45.211999], [4.21707, 1.425286, 29.217707], [4.21707, 1.425286, 37.214788], [4.21707, 1.425286, 45.211869], [1.395624, 4.246842, 29.217837], [1.395624, 4.246842, 37.214918], [1.395624, 4.246842, 45.211999], [4.217124, 4.246786, 29.217707], [4.217124, 4.246786, 37.214788], [4.217124, 4.246786, 45.211869], [5.627738, 0.014561, 23.219961], [5.627738, 0.014561, 31.217042], [5.627738, 0.014561, 39.214123], [5.627738, 0.014561, 47.211204], [2.806457, 2.836061, 31.217042], [2.806457, 2.836061, 39.214123], [2.806457, 2.836061, 47.211204], [5.627848, 0.014564, 25.219231], [5.627848, 0.014564, 33.216312], [5.627848, 0.014564, 41.213393], [2.806347, 2.836064, 25.219231], [2.806347, 2.836064, 33.216312], [2.806348, 2.836064, 41.213393], [2.8215, 2.8215, -0.0], [5.627848, 0.014564, 29.217772], [5.627848, 0.014564, 37.214853], [5.627848, 0.014564, 45.211934], [2.806347, 2.836064, 29.217772], [2.806347, 2.836064, 37.214853], [2.806347, 2.836064, 45.211934], [2.806422, 0.01457, 27.218501], [2.806422, 0.01457, 35.215582], [2.806422, 0.01457, 43.212663], [5.627774, 2.83607, 27.218501], [5.627774, 2.83607, 35.215582], [5.627774, 2.83607, 43.212663], [2.806273, 0.014558, 23.219961], [2.806273, 0.014558, 31.217042], [2.806273, 0.014558, 39.214123], [2.806273, 0.014558, 47.211204], [5.627922, 2.836058, 31.217042], [5.627922, 2.836058, 39.214123], [5.627922, 2.836058, 47.211204]]}, "structure_after_relaxing_A": {"symbols": ["O", "O", "O", "O", "O", "O", "O", "O", "O", "O", "O", "O", "O", "O", "O", "O", "O", "O", "O", "O", "O", "O", "O", "O", "O", "O", "O", "O", "O", "O", "O", "O", "O", "Zr", "Zr", "Zr", "Zr", "Zr", "Zr", "Zr", "Zr", "Hf", "Hf", "Hf", "Ba", "Ba", "Ba", "Ca", "Ca", "Ca", "Ba", "Ba", "Ca", "Ca", "Ca", "O", "O", "O", "O", "O", "O", "O", "O", "O", "O", "O", "O", "O", "O", "O", "O", "O", "O", "O", "O", "O", "O", "O", "O", "O", "O", "O", "O", "O", "O", "O", "O", "O", "O", "O", "O", "O", "O", "O", "Nb", "Nb", "Nb", "Nb", "Nb", "Nb", "Nb", "Nb", "Nb", "Nb", "Nb", "Nb", "Nb", "K", "K", "K", "K", "K", "K", "K", "K", "K", "K", "K", "K", "K"], "cell": [[5.643, 0.0, 0.0], [0.0, 5.643, 0.0], [-0.015153, 0.014564, 49.210474]], "positions": [[1.291583, 1.607387, 49.225392], [1.087436, 1.73494, 8.023923], [1.086773, 1.738129, 16.465775], [3.942224, 1.13261, 8.440763], [3.930426, 1.139269, 16.887983], [1.59744, 4.339315, 0.093948], [1.689755, 4.520982, 8.446481], [1.684399, 4.533869, 16.90565], [4.544544, 3.918652, 8.863321], [4.536284, 3.929266, 17.339492], [0.121539, 0.300221, 2.142786], [0.157446, 0.372513, 10.555015], [0.128888, 0.390801, 19.018002], [2.538462, 2.705725, 2.124511], [2.45532, 2.66364, 10.56717], [2.451608, 2.676633, 19.032021], [1.11669, 1.719, 4.58924], [1.102382, 1.730597, 13.069606], [1.010495, 1.818277, 21.480189], [3.955979, 1.129705, 4.231304], [3.954299, 1.156714, 12.6672], [3.932788, 1.201135, 21.151671], [1.702922, 4.503175, 4.226301], [1.672171, 4.502174, 12.663666], [1.631677, 4.528255, 21.09431], [4.572599, 3.882909, 3.845859], [4.524088, 3.928291, 12.26126], [4.496097, 3.950969, 20.84388], [5.477875, 5.276045, 6.339189], [5.469023, 5.286375, 14.77585], [3.17908, 2.985695, 6.321162], [3.17115, 2.995248, 14.763696], [3.040949, 2.970722, 23.248754], [0.004955, -0.018201, 0.057208], [5.63749, 0.005296, 8.443622], [5.628492, 0.017636, 16.894619], [2.81599, 2.826796, 8.443622], [2.808318, 2.837718, 16.894109], [5.636462, -0.018163, 4.241087], [5.634735, 0.007944, 12.665433], [5.628341, 0.058546, 21.116996], [2.837597, 2.827474, 4.22173], [2.813235, 2.829444, 12.665433], [2.750865, 2.83529, 21.116945], [2.870251, 5.592978, 2.114146], [2.895829, 5.569629, 10.559607], [2.89028, 5.584315, 19.033703], [0.10427, 2.706411, 2.09375], [0.079242, 2.744501, 10.57174], [0.054206, 2.778227, 19.104385], [2.734668, 0.085802, 6.332947], [2.730641, 0.089259, 14.771258], [5.556222, 2.901206, 6.296143], [5.547228, 2.914387, 14.759126], [5.42632, 2.953171, 23.110922], [1.388898, 1.467253, 25.038029], [1.39557, 1.425342, 33.216247], [1.39453, 1.470617, 41.209025], [4.282564, 1.453429, 25.125809], [4.21707, 1.425286, 33.216377], [4.215175, 1.470742, 41.215545], [4.074106, 1.322456, 0.102293], [1.421356, 4.244121, 25.189593], [1.395624, 4.246842, 33.216247], [1.400777, 4.285508, 41.213481], [4.261617, 4.230993, 25.315153], [4.217124, 4.246786, 33.216377], [4.209976, 4.285608, 41.2198], [4.386247, 4.00079, 0.412261], [5.672505, 0.064946, 27.207053], [5.627956, 0.014567, 35.215582], [5.635678, 0.028666, 43.197657], [2.794412, 2.789691, 27.191147], [2.806238, 2.836067, 35.215582], [2.792926, 2.835317, 43.223647], [1.397463, 1.458077, 29.229742], [1.39557, 1.425342, 37.214918], [1.397121, 1.404632, 45.250883], [4.218461, 1.456025, 29.211181], [4.21707, 1.425286, 37.214788], [4.208282, 1.407382, 45.210429], [1.398922, 4.276132, 29.198082], [1.395624, 4.246842, 37.214918], [1.394879, 4.216511, 45.215533], [4.217435, 4.281041, 29.177863], [4.217124, 4.246786, 37.214788], [4.211417, 4.221324, 45.177585], [5.542615, -0.254368, 23.253145], [5.62634, 0.016229, 31.211686], [5.627738, 0.014561, 39.214123], [5.571765, -0.044054, 47.165539], [2.813397, 2.851476, 31.211505], [2.806457, 2.836061, 39.214123], [2.867126, 2.893406, 47.261842], [5.508472, 0.005941, 25.185168], [5.627848, 0.014564, 33.216312], [5.62723, -0.091667, 41.231384], [2.697238, 2.850867, 25.176437], [2.806347, 2.836064, 33.216312], [2.804278, 2.733172, 41.194618], [2.814448, 2.801119, 0.005328], [5.627341, -0.102271, 29.200253], [5.627848, 0.014564, 37.214853], [5.619523, 0.135109, 45.24302], [2.802051, 2.713905, 29.204406], [2.806347, 2.836064, 37.214853], [2.80766, 2.959365, 45.179204], [2.780284, -0.013586, 27.207744], [2.806422, 0.01457, 35.215582], [2.802501, 0.02995, 43.207518], [5.604618, 2.805848, 27.216435], [5.627774, 2.83607, 35.215582], [5.627231, 2.842527, 43.208171], [2.733659, 0.053767, 23.199208], [2.807182, -0.013925, 31.220979], [2.806273, 0.014558, 39.214123], [2.785144, 0.061238, 47.192436], [5.627239, 2.809664, 31.222607], [5.627922, 2.836058, 39.214123], [5.629314, 2.863013, 47.213962]]}}, "run_times": ["r²SCAN relaxation of a strained layer in the DFT code, 4 runs (20 atoms): 28 to 84 s each on 16 vCPUs (AMD EPYC, Intel Xeon).", "r²SCAN bands and permittivity of a strained layer in the DFT code, 2 runs (20 atoms): 53 to 108 s each on 16 vCPUs (AMD EPYC, Intel Xeon).", "r²SCAN, HSE06, dielectric-dependent hybrid and spin–orbit levels of a strained layer in the DFT code, 2 runs (20 atoms): 128 to 316 s each on 16 vCPUs (Intel Xeon).", "r²SCAN relaxation of the superlattice (120 atoms): 377 s on 16 vCPUs (AMD EPYC)."]}